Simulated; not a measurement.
{"formula": "Ra2SrV2O8", "space_group": "R3m", "property": "relaxed structure and formation energy", "method": {"name": "r²SCAN", "program": "dft", "known_error": "On oxides and halides in our tests, it missed measured formation enthalpies by 0.07 eV per atom and volumes by 1% on average."}, "notes": ["DFT took every step of the relaxation. No distortion of lower symmetry was looked for, except any that an order of spins or orbitals brings, so the crystal may be unstable against one.", "The values with spin–orbit coupling rest on a further run, with no atom moved. All the others leave it out.", "The hull is built from a list of measured and predicted phases of these elements, in the same method. Most of those were relaxed by a learned potential and then loosely by DFT, which in a few left the potential's cell as it was.", "In our tests the cohesive energies of 22 transition metals missed by 0.4 eV per atom on average, and a compound carries its elements' errors in proportion.", "A label such as Ra1 counts that element's sites, in the structure's order.", "The formation energy is relative to bcc Ra, fcc Sr (ferromagnetic in r²SCAN, unlike the real metal; the moments lower that metal by about 8 meV per Sr atom), bcc V and O₂ molecules.", "Our list of phases has no other structure of this formula, so none was compared.", "Nearly all the compounds of Ra from which the hull is built are copies of like elements' compounds, so a missing competing phase is likelier than usual.", "Radium has no stable isotope, so this crystal is radioactive.", "In our tests on thirteen oxides of pentavalent V, the gap in r²SCAN was from 13% narrower than the measured one to 30% wider, and more often wider."], "values": {"formation_energy_eV_per_atom": -3.069, "energy_above_hull_meV_per_atom": 24, "cohesive_energy_eV_per_atom": 5.9, "band_gap_eV": 4.15, "gap_is_direct": false, "least_direct_gap_eV": 4.18, "density_g_per_cm3": 6.14, "volume_Å3_per_atom": 16.0, "magnetic_order": "none", "formation_energy_with_spin_orbit_eV_per_atom": -3.069, "band_gap_with_spin_orbit_eV": 4.12, "least_direct_gap_with_spin_orbit_eV": 4.15, "dimensions_of_bonding": 3, "is_polar": true, "nearest_neighbours_Å": {"V–O": 1.69, "Sr–O": 2.58, "Ra–O": 2.68}, "neighbours": {"Ra1": "10 O (1 at 2.68, 3 at 2.79 and 6 at 2.95 Å)", "Ra2": "12 O (3 at 2.79, 3 at 2.82 and 6 at 3.36 Å)", "Sr": "10 O (1 at 2.58, 3 at 2.82 and 6 at 2.95 Å)", "V1 and V2": "4 O at 1.69 to 1.72 Å [VO₄ tetrahedron]", "O1": "1 V at 1.72 Å, 1 Sr at 2.58 Å and 3 Ra at 3.36 Å", "O2": "1 V at 1.69 Å and 4 Ra (1 at 2.68 and 3 at 3.36 Å)", "O3": "1 V at 1.71 Å, 2 Ra at 2.79 Å and 2 Sr at 2.95 Å", "O4": "1 V at 1.72 Å, 1 Sr at 2.82 Å and 3 Ra (1 at 2.82 and 2 at 2.95 Å)"}, "shortest_distances_of_other_pairs_Å": {"Sr–V": 3.52, "Ra–V": 3.54, "Ra–Sr": 3.75, "V–V": 3.88}, "lowest_mixture_of_other_formulas": [{"formula": "Ra3V2O8", "space_group": "R-3m", "share_of_atoms": 0.667, "formation_energy_eV_per_atom": -3.077, "structure_is_by_analogy": true}, {"formula": "Sr3V2O8", "space_group": "R-3m", "share_of_atoms": 0.333, "formation_energy_eV_per_atom": -3.125, "structure_is_from": "the Materials Project"}], "energy_above_that_mixture_meV_per_atom": 24}, "structure": {"cell": {"a": 5.81, "c": 21.346}, "sites": [["Ra", "3a", 0, 0, 0], ["Ra", "3a", 0, 0, 0.205], ["Sr", "3a", 0, 0, 0.4123], ["V", "3a", 0, 0, 0.6136], ["V", "3a", 0, 0, 0.7953], ["O", "3a", 0, 0, 0.5331], ["O", "3a", 0, 0, 0.8746], ["O", "9b", 0.1609, 0.8391, 0.7692], ["O", "9b", 0.1738, 0.8262, 0.3087]], "relaxed_in": "r²SCAN", "before_relaxation": {"source": "a guess, made by putting other elements into another crystal's structure, with its cell estimated from like compounds, by learned potentials and a fit to DFT's volumes", "space_group": "R3m", "cell": {"a": 5.86, "c": 21.422}, "sites": [["Ra", "3a", 0, 0, 0], ["Ra", "3a", 0, 0, 0.2038], ["Sr", "3a", 0, 0, 0.4087], ["V", "3a", 0, 0, 0.612], ["V", "3a", 0, 0, 0.795], ["O", "3a", 0, 0, 0.5294], ["O", "3a", 0, 0, 0.8767], ["O", "9b", 0.1632, 0.8368, 0.768], ["O", "9b", 0.1712, 0.8288, 0.3075]]}}, "notes_on_the_results": {"notes": ["Through its 10 O, Ra1 shares faces with 4 Ra and 3 Sr, edges with 3 V, and corners with 6 Ra and 4 V. Through its 12 O, Ra2 shares faces with 4 Ra and 4 Sr, and edges with 6 Ra and 6 V. Through its 10 O, Sr shares faces with 7 Ra, edges with 3 V, and corners with 6 Sr and 4 V. Through its 4 O, V1 shares edges with 6 Ra, and corners with 4 Sr. Through its 4 O, V2 shares edges with 3 Ra and 3 Sr, and corners with 4 Ra.", "The relaxed crystal is itself among the listed phases, one built by analogy with a form of Ba₂SrV₂O₈.", "No moments survive from a start with parallel spins.", "The band gap is indirect, from the zone-boundary point k = (0, 0, 1.5) to the zone-boundary point k = (0.5, 0, 0.5). The least direct gap lies at the zone-boundary point k = (0.5, 0, 0.5). Here k is in the reciprocal axes of the conventional cell."]}, "run_times": {"relaxation_and_ground_state": ["r²SCAN single point, 3 runs (13 atoms): from 14 s (36 k-points) to 55 s (50 k-points, spin-polarised) on 4 vCPUs (Intel Xeon), summing to 1.7 min.", "r²SCAN relaxation (13 atoms, 50 k-points, 9 steps): 1.7 min on 4 vCPUs (Intel Xeon).", "r²SCAN single point with band energies, 3 runs (13 atoms, 4×4×4 k-mesh): from 37 s (bands at 42 k-points) to 46 s (bands at 49 k-points) on 4 vCPUs (Intel Xeon), summing to 2.1 min.", "r²SCAN+SOC single point with band energies (13 atoms, 36 k-points, bands at 8 k-points): 16 s on 16 vCPUs (Intel Xeon).", "Together these used 26 vCPU-minutes."]}}